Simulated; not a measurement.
{"formula": "Ni3Rh3Pt", "space_group": "R-3", "property": "orbital make-up of the electronic states", "method": {"name": "r²SCAN, with Löwdin's projections of the states", "program": "our DFT code", "known_error": "In our tests on 61 crystals, our DFT code and VASP agreed within 0.05 eV on a centre and 1 point on a share nine times in ten, but another choice of orbitals often changes a share by 10 to 60% of itself, and typically moves a centre by 0.1 eV, or by 0.3 for an early metal's d and 0.7 for a metal's p."}, "notes": ["Our DFT code projects the states on free atoms' orbitals, made orthogonal by Löwdin's method, and our own script averages over energy, so counts and shares are approximate.", "A shell's centre is the mean energy of the middle 80% of its filled states, over all its element's atoms, and its marks are the means around their 10% and 90% points. Its count includes its share of the bonds, so a formally empty shell has one too.", "Energies are from the Fermi level, and states are counted down to −12 eV. A shell may have gaps between its marks, so its centre is a mean and needn't be a level. Weight in a distant band can pull a mark far out, and the centre too.", "Densities of states are of both spins, and are converged to about 5%, except beside narrow peaks and in dips. Those at the Fermi level are averaged over about 0.1 eV, so beside a steep edge they take in its tail.", "The rest of the states lies in shells that aren't named, such as most elements' outer s, or in no orbital, as between the atoms. Most metals' empty p shells aren't projected on, so their neighbours' counts and shares take in part of that weight.", "These states are calculated without spin–orbit coupling, which would split Pt 5d.", "The remaining notes are on the crystal's structure and ground state.", "The magnetic orders were compared without spin–orbit coupling, which is strong on Rh, and can change which is lowest.", "r²SCAN can give a metal moments that are too large, or that the real one lacks, and can choose the wrong order."], "structure": {"cell": {"a": 6.951, "c": 12.884}, "sites": [["Ni", "18f", 0.0443, 0.2324, 0.4196], ["Rh", "18f", 0.0421, 0.2401, 0.9168], ["Pt", "6c", 0, 0, 0.2562]], "relaxed_in": "r²SCAN", "starting_structure": "a calculated one from the Alexandria database"}, "values": {"filled_shells": {"Ni 3d": {"electrons_per_atom": 8.7, "centre_eV": -2.21, "lower_mark_eV": -4.3, "upper_mark_eV": -0.7}, "Rh 4d": {"electrons_per_atom": 8.2, "centre_eV": -2.99, "lower_mark_eV": -5.5, "upper_mark_eV": -0.6}, "Pt 5d": {"electrons_per_atom": 8.9, "centre_eV": -3.93, "lower_mark_eV": -5.8, "upper_mark_eV": -0.9}}, "states_at_the_fermi_level_per_eV_per_atom": 1.14, "mean_states_per_eV_per_atom_in_ranges_from_the_fermi_level": {"−1.5 to 0 eV": 1.57, "−0.3 to 0 eV": 1.17, "0 to 0.3 eV": 1.13, "0 to 1.5 eV": 0.8}, "shares_at_the_fermi_level_percent": {"Rh 4d": 44, "Ni 3d": 42, "Pt 5d": 9, "the rest": 6}, "states_at_the_fermi_level_per_eV_per_atom_of_its_element": {"Ni 3d": 1.11, "Rh 4d": 1.17, "Pt 5d": 0.69}}, "ground_state": {"method": "r²SCAN", "program": "our DFT code", "energy_above_hull_meV_per_atom": 51, "magnetic_order": "ferromagnetic"}, "notes_on_the_results": {"notes": ["Within 1.5 eV of the Fermi level the density of states, per eV and atom and averaged over about 0.1 eV, is highest (2.05) at the lower end of that range. Within 1.5 eV of the Fermi level it is lowest (0.27) at the upper end of that range."]}, "run_times": {"this_property": ["Our DFT code, r²SCAN single point with density of states (14 atoms, 7×7×7 k-mesh, 12×12×12 k-mesh for the density of states, spin-polarised): 2.0 min on 16 vCPUs (Intel Xeon)."]}}